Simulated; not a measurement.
{"fragment": "H", "formula": "H", "covered_by": "F*, 18 in the cell, or 11.4 a nm²", "face": "PtSi(011)", "about": "Part of a network of reactions for the thermal atomic layer deposition of PtSi on itself. The slab was cut from the crystal at rev-vdW-DF2's lattice (a = 5.657, b = 3.626, c = 5.967 Å), and is 8.2 Å thick, with its lowest 50% of atoms held and Si outermost. In rev-vdW-DF2 it had the lowest surface energy of 37 endings of 9 low-index faces that aren't polar, each in its smallest cell, at chemical potentials midway between those of the film's equilibria with its two neighbouring solids. In rev-vdW-DF2's tests of this slab with Cl, CO and an adatom, a finer k-mesh than the energies' moved an energy of adsorption by up to 0.02 eV (1.4%), and more held layers by 0.11 eV (9.7%), where the percentages are of those energies' mean size.", "method": "Plane-wave PAW DFT in our DFT code. rev-vdW-DF2 made the structures and vibrations, from starts that learned potentials proposed, and r²SCAN+rVV10, optB88-vdW and RPBE are single points on those structures. optB88-vdW is close kin to rev-vdW-DF2, so their agreement shows little. RPBE has no dispersion, so it binds large fragments too weakly, to the slab and to each other. A star marks what is adsorbed. Energies are electronic, with no zero-point energy unless they say so. PET-MAD ran with D3 dispersion. The slab is Pt48Si48, with its lowest 48 atoms held, in a cell of 1.58 nm² by 25 Å, with a dipole correction. Its k-mesh is 2×2 shifted for structures and 2×2 shifted for energies, which are extrapolated from a Gaussian smearing of 0.2 eV. Each energy had a search for lower electronic states. rev-vdW-DF2's also tested for a magnet, and the other methods have spin only where it found one. In a bond or a structure the slab's atoms are marked (s) and the layer's (l), and z is from the slab's highest atom under the layer alone. Atoms count as bonded within 1.22 times the sum of their covalent radii plus 0.1 Å, and hollows of different stacking aren't told apart. Wavenumbers are with the slab held still, so by the reduced mass the stretch of a bond to one of its atoms is too low, by up to about half where that atom is much the lighter. The layer is held still too, so the stretch of a heavy atom's bond to one of its light atoms can be several times too low. The layer's copies are spectators, and whatever the equation names is added to them. Every structure has that same count, which stay whole on the slab but are arranged anew, and its energy is taken against the layer alone, as its own search arranged it, which needn't be the lowest way. What is added can squeeze the spectators into the rest of a small cell, which can cost more than on a wide face at this coverage. Only a metal atom that is added, bare or in a complex, may bond to spectators, and not if one of its ligands is their like. Any other bond to one counts as another species, and so as another step. Whether such a layer would form, or last at a process's temperature, isn't tested here.", "the_layer_alone_in_rev-vdW-DF2": {"copies_by_their_bonds": {"F to 1 Si": 16, "F to 2 Pt": 2}, "it_rebuilds_the_face": "It moves atoms of the slab by up to about 1.6 Å."}, "known_errors": ["Against 9 binding energies of H, O and small molecules on Ru, Rh and Ir, derived from measurements, the mean absolute error was 0.33 eV (29% of the mean size) in rev-vdW-DF2, 0.49 (43%) in r²SCAN+rVV10, 0.33 (29%) in optB88-vdW and 0.29 (25%) in RPBE. In rev-vdW-DF2, all of them were too strong. RPBE's error is mostly that of NH₃ and two alkanes, which it binds too weakly or not at all. In rev-vdW-DF2, 7 differences between them of over 0.2 eV (0.61 on average) were 25% off, and 100% had the right sign. So rev-vdW-DF2 missed our pass mark (0.2 eV and 25%, with differences under 50% off and 85% right in sign). Trends between faces are barely tested. No measured case had a halogen, a precursor or a large ligand, or was on Mo or a compound.", "That check is of clean faces. Among spectators only two values were checked, water's binding among O on Ru and CO's barrier to burning among O on Rh (with 0.44 of a layer, against the measured 0.5), and the mean absolute error was 0.18 eV (20% of the mean size) in rev-vdW-DF2, 0.33 (37%) in r²SCAN+rVV10, 0.18 (21%) in optB88-vdW and 0.27 (30%) in RPBE. These are too few for a pass.", "A lower arrangement may exist. A fragment that is no step's reactant has seldom had such a start.", "Of 161 random states and tops on covered faces, a search twice as long from another seed found one lower by over 0.1 eV for 29 (18%), by 1.12 eV at most, and only a higher one for 25. It found one for 1 of the 2 that had none.", "In 14 random cases with no spin in the narrower cells, VASP's r²SCAN+rVV10 gave the saddles' heights over their two ends within 0.008 eV of this program's on average (1.0% of their mean size), and 0.04 eV at worst."], "search": "The learned potential PET-MAD relaxed 116 starts, and then 64 changes to the lowest. Some were set aside, as one of the slab's atoms left its site (40 starts); it bonded to a spectator (3 starts); a spectator rose out of contact with the slab (1 start). Another learned potential relaxed the lowest again. DFT relaxed 5 of the proposed structures.", "reaction": "0.5 H2(g) → H*", "its_energy_eV": {"covered": {"rev-vdW-DF2": 0.2, "r²SCAN+rVV10": 0.12, "optB88-vdW": 0.26, "RPBE": 0.35, "range": "0.23 eV, 99% of their mean size (0.14 eV without RPBE)", "signs": "agree"}, "clean": {"rev-vdW-DF2": -0.64, "r²SCAN+rVV10": -0.82, "optB88-vdW": -0.64, "RPBE": -0.59}}, "rise_from_the_clean_face_eV": {"rev-vdW-DF2": 0.85, "r²SCAN+rVV10": 0.94, "optB88-vdW": 0.89, "RPBE": 0.95, "range": "0.10 eV, 11% of their mean size (0.09 eV without RPBE)", "signs": "agree"}, "in_rev-vdW-DF2": {"bonded": "H to 1 Pt", "bonded_on_the_clean_face": "H to 1 Si", "bonds_to_the_slab_Å": {"H1–Pt(s)": [1.64]}, "bader_charge_e": -0.05, "work_function_eV": {"the_layer_alone": 6.66, "with_it": 6.62}, "wavenumbers_cm-1": "413 554 1943", "to_the_nearest_spectators_Å": ["H1–F(l) 2.41", "H1–F(l) 2.62", "H1–F(l) 2.64"], "structure_Å": "H1 0.00 0.00 -0.59; Pt(s) -0.36 0.17 -2.18; F(l) -0.39 -2.13 0.46; F(l) -2.46 -0.13 0.30; F(l) -0.16 2.51 0.21"}, "doubts": ["Some of these results are doubtful; see the notes after them."], "notes_on_the_results": {"doubts": ["H*, with the layer, moves an atom of the slab by about 2.17 Å, so it doesn't simply lie on the face as that was cut.", "In rev-vdW-DF2 4 of 5 starts of H* didn't stay as they were. The lowest of those moved an atom of the surface by 2.4 Å, 0.81 eV below the given state, which may be short-lived.", "The layer itself may not last. In rev-vdW-DF2 a structure of it in which one of the slab's atoms left its site lay 1.32 eV lower, and was set aside."]}, "run_times": ["a search for a fragment's layers with the learned potential PET-MAD (120 atoms): 4,439 s on 16 vCPUs (AMD EPYC).", "anneals by molecular dynamics, and relaxations with a learned potential, and not DFT (114 atoms): 96 s on one shared H100.", "relaxations with a learned potential, and not DFT, 2 runs (114 to 115 atoms): 2 s each on one shared H100.", "rev-vdW-DF2 relaxation of a slab in our DFT code, 10 runs (114 to 115 atoms): 119 to 689 s each on 16 vCPUs (AMD EPYC, Intel Xeon).", "rev-vdW-DF2 single point on a slab in our DFT code, with a search for lower electronic states, 5 runs (114 to 115 atoms): 40 to 506 s each on 16 vCPUs (AMD EPYC).", "a search for a fragment's poses with the learned potential PET-MAD (97 atoms): 71 s on 16 vCPUs (AMD EPYC).", "a search for a fragment's poses among spectators with the learned potential PET-MAD (115 atoms): 1,140 s on 16 vCPUs (AMD EPYC).", "r²SCAN+rVV10 single point on a slab in our DFT code, with a search for lower electronic states, 3 runs (114 to 115 atoms): 162 to 268 s each on 16 vCPUs (AMD EPYC, Intel Xeon).", "optB88-vdW single point on a slab in our DFT code, with a search for lower electronic states, 3 runs (114 to 115 atoms): 61 to 98 s each on 16 vCPUs (AMD EPYC, Intel Xeon).", "RPBE single point on a slab in our DFT code, with a search for lower electronic states, 3 runs (114 to 115 atoms): 44 to 80 s each on 16 vCPUs (AMD EPYC, Intel Xeon).", "rev-vdW-DF2 force constants of an adsorbate by finite differences in our DFT code (115 atoms): 216 s on 16 vCPUs (Intel Xeon)."]}